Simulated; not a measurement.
{"material": "amorphous SiO₂/largely crystalline HfO₂ with an oxide layer of 50% Be and 50% V", "family": "dipole layers between amorphous silica and largely crystalline hafnia", "design": {"dopant": "V", "codopant": "Be", "share": 50}, "added_cations_1e14_per_cm2": {"Be": 3.63, "V": 3.63}, "method": "Learned potentials made this structure. NEP89 quenched the two films, and PET-MAD relaxed them, and then, with every mass set to 25 u, melted the middle of the stack at 5000 K, held it at 3200 K for 4.5 ps, cooled it to 1400 K in 9 ps and then to 100 K, and relaxed it. r²SCAN at 500 eV (PAW, Γ point, dipole correction) then relaxed it for up to 12 steps, towards 0.12 eV/Å. Atoms tagged 0 stayed where the potentials put them, and those tagged 2 moved as one body. The undoped stacks' and crystalline oxides' values were calculated beforehand in the DFT code, with the same PAW files. A threshold shift is the vacuum step of a blank, which is the same stack with a layer of HfO₂, less this stack's.", "check_against_measurements": "This method missed its check: for six elements, differences between mean shifts were 0.32 V off, where 0.25 was allowed and predicting no change gives 0.44. That supports a large change's direction, and not its size. The other quantities are unchecked. No measured shift was compared for Be. No measured shift was compared for V.", "limits": "There is no silicon channel, gate metal or fixed charge, and the layer was put at the interface by hand. The potentials have no explicit long-range electrostatics. PET-MAD's energies favour large dipoles more than r²SCAN's do, so it probably exaggerates differences between layers. The slab's free faces can set its gap. The melt's height is fixed by an assumed volume for each oxide, which the added thickness mostly repeats.", "note": "This is one small glass. Its step scatters from glass to glass by 0.6 to 1.2 V, depending on the layer, so only the mean of many is a prediction. A state's shares are as the DFT code divides it among the atoms, and another division would give other shares.", "zero_of_the_shifts": "The blank only adds HfO₂ to HfO₂, which should shift nothing, yet its vacuum step lies 0.26 ± 0.05 V from that of the stack with no layer, for an unknown cause. So the zero of these shifts is unsure by about that much, and those from the blank were mostly more negative than the measured ones.", "threshold_shift_of_all_cells_V": {"mean": 0.004, "standard_error": 0.084, "cells": 123, "mean_from_the_stack_with_no_layer": 0.261}, "r2SCAN": {"vacuum_step_hafnia_less_silica_eV": -1.165, "slab_gap_eV": 1.862, "highest_filled_state_shares": {"O": 0.93, "Si": 0.07, "Hf": 0.0, "V": 0.0, "Be": 0.0}, "lowest_empty_state_shares": {"O": 0.24, "Si": 0.0, "Hf": 0.02, "V": 0.73, "Be": 0.0}, "threshold_shift_V": -0.355, "largest_force_left_eV_per_angstrom": 0.158, "dopants": {"Be": {"effective_coordination_number": 3.35, "oxygen_bond_angstrom": 1.581, "share_of_its_oxygens_on_Si": 0.6, "share_of_its_oxygens_on_Hf": 0.5}, "V": {"effective_coordination_number": 3.83, "oxygen_bond_angstrom": 1.728, "share_of_its_oxygens_on_Si": 0.24, "share_of_its_oxygens_on_Hf": 0.65}}, "Si_O_Si_bridges": 39, "oxygens_on_one_Si": 17, "O_O_bonds": 0}, "structure_from_the_learned_potentials": {"cell_angstrom": [10.5, 10.5, 29.0], "elements": "O Si O Si O O O Si O O Si Si O O Si Si O Si O Si O O O O O O Si O O Si Si O Si O O O O O O O O O Si O Si Si Si Si O O O O O O O O Si Si O O O O Si Si O O Si O O O O Si O O Hf O Hf O O O O O O O Hf Hf O Hf O O O O O O O O O O O Hf O Hf O O O Hf Hf O Hf O Hf O O O O Hf O O O O O Hf Hf Hf O Hf O Hf O O O O O Hf Hf O Hf Hf Hf O Hf O Hf O O V O O O O O O V Be O Be Be O O Be O O O O V V", "tags": "1001101011100111000101100011100111001000000110010111100010001011001111101211211111111112221221112222222121112221222121212221111122212112222111221111111111111111111111", "positions_angstrom": [[8.201, 2.58, 10.844], [8.084, 5.656, 6.661], [2.458, 1.23, 7.858], [1.854, 3.259, 11.523], [3.922, 6.06, 10.01], [4.621, 7.228, 5.566], [2.318, 3.008, 9.966], [8.967, 0.831, 7.246], [3.521, 7.079, 12.54], [8.266, 6.694, 10.635], [3.393, 2.636, 14.144], [7.81, 8.662, 6.863], [7.625, 8.585, 8.496], [8.437, 4.298, 12.736], [2.903, 6.212, 11.27], [6.505, 8.992, 9.594], [8.011, 5.58, 8.29], [2.859, 3.557, 5.828], [8.404, 7.239, 6.334], [8.978, 3.939, 18.154], [5.014, 1.647, 7.304], [1.773, 9.347, 12.535], [0.289, 3.083, 11.928], [6.356, 9.006, 6.231], [0.539, 3.223, 8.026], [4.599, 8.04, 8.03], [6.702, 3.213, 10.7], [9.637, 4.536, 10.266], [6.27, 6.017, 12.396], [5.016, 5.669, 5.98], [3.93, 6.607, 8.456], [7.17, 9.56, 10.959], [1.214, 7.381, 9.256], [2.329, 4.812, 11.774], [9.648, 1.973, 6.297], [4.716, 5.544, 7.558], [1.088, 0.778, 10.62], [10.43, 6.488, 9.014], [6.643, 5.344, 5.896], [5.637, 10.237, 8.819], [2.336, 6.854, 8.214], [2.965, 3.714, 7.44], [6.07, 1.26, 8.451], [6.57, 4.766, 10.204], [6.708, 6.265, 10.846], [10.417, 3.417, 6.507], [4.815, 8.59, 6.5], [8.705, 0.064, 14.636], [9.85, 0.458, 8.54], [7.762, 10.386, 13.368], [5.497, 0.574, 12.165], [2.772, 2.477, 12.648], [1.682, 7.148, 10.779], [3.967, 4.629, 5.233], [7.546, 1.38, 7.804], [0.984, 8.976, 9.105], [6.522, 9.901, 12.42], [3.644, 0.997, 6.715], [3.87, 9.921, 6.285], [9.304, 4.615, 6.276], [3.435, 4.126, 14.741], [1.226, 3.705, 5.525], [9.065, 5.819, 9.526], [9.284, 3.619, 11.56], [8.76, 9.914, 6.458], [3.258, 1.998, 5.469], [0.545, 10.464, 9.468], [5.914, 7.548, 10.17], [5.888, 2.287, 9.667], [7.875, 0.851, 15.821], [8.157, 3.132, 16.966], [2.073, 2.758, 8.392], [9.458, 2.601, 19.037], [3.206, 9.123, 21.945], [2.776, 10.183, 19.674], [8.41, 8.009, 20.088], [1.453, 8.008, 22.23], [2.922, 1.208, 18.07], [0.354, 7.354, 17.092], [1.167, 7.815, 14.632], [0.004, 4.378, 17.715], [8.602, 0.189, 19.82], [1.628, 3.243, 20.247], [4.731, 0.409, 19.791], [10.046, 9.282, 19.576], [3.277, 4.732, 19.972], [5.383, 3.693, 17.064], [10.204, 0.096, 23.333], [8.453, 4.193, 23.759], [4.952, 4.192, 23.767], [0.958, 0.54, 19.419], [8.455, 1.387, 23.708], [1.456, 9.447, 23.757], [5.532, 8.32, 19.863], [2.507, 1.571, 15.112], [4.65, 3.081, 20.134], [10.203, 9.123, 21.944], [8.452, 9.445, 23.759], [4.953, 6.636, 23.71], [3.205, 5.343, 23.335], [10.201, 1.346, 21.748], [3.206, 0.092, 23.336], [1.451, 6.637, 23.702], [2.698, 3.886, 18.078], [1.45, 1.388, 23.706], [6.477, 2.605, 15.78], [1.163, 2.458, 18.553], [9.682, 9.716, 17.683], [6.704, 0.094, 23.335], [3.206, 3.873, 21.944], [8.452, 2.757, 22.233], [6.812, 9.516, 18.07], [6.7, 3.874, 21.946], [3.205, 1.346, 21.753], [4.954, 9.444, 23.762], [8.618, 1.05, 17.879], [6.698, 6.597, 21.753], [9.316, 9.133, 15.139], [6.701, 9.125, 21.943], [1.458, 8.66, 20.109], [10.203, 6.595, 21.749], [8.452, 8.008, 22.233], [6.702, 5.342, 23.337], [4.701, 5.261, 15.749], [5.055, 5.593, 19.757], [6.777, 6.442, 19.596], [6.078, 6.938, 17.632], [1.607, 5.705, 17.535], [1.456, 4.195, 23.759], [3.205, 6.596, 21.752], [4.957, 1.387, 23.712], [1.999, 6.113, 19.324], [8.455, 6.634, 23.703], [3.548, 10.401, 16.319], [4.811, 2.138, 18.432], [10.205, 3.871, 21.944], [4.954, 8.006, 22.234], [1.455, 2.757, 22.232], [10.205, 5.343, 23.332], [8.086, 5.041, 18.925], [6.601, 10.242, 20.0], [5.094, 6.863, 14.642], [4.953, 2.756, 22.236], [6.702, 1.348, 21.752], [0.562, 3.418, 14.891], [0.651, 1.878, 15.218], [0.091, 1.672, 16.838], [3.261, 6.233, 16.642], [5.239, 9.039, 16.144], [6.758, 1.497, 18.644], [1.467, 9.828, 16.252], [3.648, 9.202, 18.03], [5.475, 8.516, 17.803], [5.452, 1.934, 12.735], [6.041, 3.244, 12.194], [6.91, 4.462, 13.13], [5.06, 8.447, 14.677], [5.825, 8.632, 13.205], [4.921, 2.066, 14.192], [5.394, 7.057, 13.124], [6.416, 4.26, 14.678], [5.057, 1.172, 16.549], [3.544, 9.24, 14.514], [9.999, 0.995, 14.23], [2.44, 8.323, 13.502], [0.299, 8.658, 16.008]]}, "structure_after_r2SCAN": {"cell_angstrom": [10.5, 10.5, 29.0], "elements": "O Si O Si O O O Si O O Si Si O O Si Si O Si O Si O O O O O O Si O O Si Si O Si O O O O O O O O O Si O Si Si Si Si O O O O O O O O Si Si O O O O Si Si O O Si O O O O Si O O Hf O Hf O O O O O O O Hf Hf O Hf O O O O O O O O O O O Hf O Hf O O O Hf Hf O Hf O Hf O O O O Hf O O O O O Hf Hf Hf O Hf O Hf O O O O O Hf Hf O Hf Hf Hf O Hf O Hf O O V O O O O O O V Be O Be Be O O Be O O O O V V", "tags": "1001101011100111000101100011100111001000000110010111100010001011001111101211211111111112221221112222222121112221222121212221111122212112222111221111111111111111111111", "positions_angstrom": [[8.202, 2.605, 10.793], [8.084, 5.656, 6.661], [2.458, 1.23, 7.858], [1.87, 3.272, 11.487], [3.905, 6.157, 10.059], [4.621, 7.228, 5.566], [2.352, 3.008, 9.948], [8.967, 0.831, 7.246], [3.226, 7.052, 12.692], [8.299, 6.728, 10.605], [3.471, 2.771, 14.081], [7.81, 8.662, 6.863], [7.625, 8.585, 8.496], [8.505, 4.256, 12.741], [2.824, 6.265, 11.302], [6.531, 9.028, 9.601], [8.011, 5.58, 8.29], [2.859, 3.557, 5.828], [8.404, 7.239, 6.334], [9.089, 4.211, 18.038], [5.014, 1.647, 7.304], [1.521, 9.252, 12.734], [0.311, 3.042, 11.877], [6.356, 9.006, 6.231], [0.539, 3.223, 8.026], [4.599, 8.04, 8.03], [6.71, 3.256, 10.661], [9.644, 4.541, 10.256], [6.465, 6.078, 12.433], [5.016, 5.669, 5.98], [3.93, 6.607, 8.456], [7.256, 9.633, 10.921], [1.207, 7.389, 9.238], [2.259, 4.836, 11.719], [9.648, 1.973, 6.297], [4.716, 5.544, 7.558], [1.123, 0.767, 10.605], [10.43, 6.488, 9.014], [6.643, 5.344, 5.896], [5.637, 10.237, 8.819], [2.336, 6.854, 8.214], [2.965, 3.714, 7.44], [6.07, 1.26, 8.451], [6.554, 4.824, 10.21], [6.746, 6.317, 10.844], [10.417, 3.417, 6.507], [4.815, 8.59, 6.5], [8.808, 0.262, 14.565], [9.85, 0.458, 8.54], [7.88, 10.586, 13.282], [5.546, 0.622, 12.141], [2.84, 2.542, 12.601], [1.628, 7.189, 10.764], [3.967, 4.629, 5.233], [7.546, 1.38, 7.804], [0.984, 8.976, 9.105], [6.645, 10.02, 12.384], [3.644, 0.997, 6.715], [3.87, 9.921, 6.285], [9.304, 4.615, 6.276], [3.52, 4.268, 14.643], [1.226, 3.705, 5.525], [9.076, 5.821, 9.515], [9.315, 3.596, 11.532], [8.76, 9.914, 6.458], [3.258, 1.998, 5.469], [0.542, 10.457, 9.471], [5.94, 7.608, 10.219], [5.888, 2.321, 9.642], [7.982, 1.073, 15.738], [8.259, 3.38, 16.877], [2.073, 2.758, 8.392], [9.579, 2.894, 18.944], [3.325, 9.397, 21.835], [2.885, 10.437, 19.599], [8.506, 8.27, 19.977], [1.573, 8.283, 22.12], [3.03, 1.454, 18.013], [0.408, 7.787, 17.483], [1.153, 7.835, 14.959], [0.093, 4.676, 17.57], [8.752, 0.399, 19.681], [1.741, 3.479, 20.136], [4.868, 0.628, 19.705], [10.191, 9.446, 19.402], [3.385, 4.974, 19.847], [5.474, 3.892, 17.0], [10.324, 0.37, 23.223], [8.572, 4.467, 23.649], [5.071, 4.467, 23.657], [1.046, 0.75, 19.282], [8.575, 1.662, 23.598], [1.575, 9.721, 23.647], [5.658, 8.565, 19.759], [2.582, 1.746, 15.076], [4.764, 3.327, 20.035], [10.322, 9.397, 21.834], [8.572, 9.719, 23.649], [5.073, 6.91, 23.6], [3.324, 5.617, 23.225], [10.32, 1.62, 21.639], [3.325, 0.366, 23.226], [1.57, 6.911, 23.592], [2.774, 4.16, 17.957], [1.569, 1.663, 23.596], [6.572, 2.769, 15.736], [1.288, 2.714, 18.436], [9.758, 10.007, 17.524], [6.823, 0.368, 23.226], [3.326, 4.147, 21.834], [8.571, 3.032, 22.123], [6.924, 9.752, 17.953], [6.819, 4.148, 21.836], [3.325, 1.62, 21.643], [5.074, 9.718, 23.653], [8.744, 1.331, 17.8], [6.818, 6.871, 21.644], [9.416, 9.346, 15.093], [6.821, 9.399, 21.833], [1.593, 8.909, 20.02], [10.323, 6.87, 21.639], [8.572, 8.283, 22.123], [6.822, 5.616, 23.227], [4.743, 5.391, 15.706], [5.168, 5.838, 19.665], [6.878, 6.696, 19.492], [6.178, 7.188, 17.546], [1.651, 6.047, 17.461], [1.576, 4.469, 23.649], [3.324, 6.87, 21.642], [5.076, 1.661, 23.602], [2.119, 6.369, 19.243], [8.574, 6.908, 23.593], [3.642, 10.592, 16.221], [4.923, 2.331, 18.373], [10.324, 4.145, 21.834], [5.073, 8.28, 22.124], [1.575, 3.032, 22.122], [10.324, 5.617, 23.222], [8.196, 5.312, 18.806], [6.752, 10.467, 19.89], [5.329, 7.005, 14.685], [5.072, 3.03, 22.126], [6.822, 1.622, 21.642], [0.684, 3.628, 14.749], [0.737, 2.097, 15.117], [0.184, 1.943, 16.743], [3.312, 6.452, 16.501], [5.326, 9.266, 16.04], [6.884, 1.736, 18.546], [1.538, 10.079, 16.215], [3.759, 9.438, 17.952], [5.578, 8.762, 17.709], [5.49, 1.985, 12.701], [6.078, 3.296, 12.164], [6.986, 4.492, 13.09], [5.063, 8.578, 14.62], [6.031, 8.741, 13.222], [4.977, 2.155, 14.147], [6.034, 7.185, 13.357], [6.466, 4.374, 14.609], [5.15, 1.36, 16.499], [3.562, 9.286, 14.482], [10.081, 1.21, 14.148], [2.321, 8.289, 13.671], [0.307, 8.947, 16.175]]}, "run_times": ["melt and quench of 2 cells with the learned potential PET-MAD, 64 runs (166 atoms): 1,975 to 5,824 s each on 4 vCPUs (AMD EPYC, Intel Xeon).", "r²SCAN relaxation, 127 runs (166 atoms): 112 to 1,187 s each on 16 vCPUs (AMD EPYC, Intel Xeon).", "HSE06 single point, 4 runs (166 atoms): 580 to 856 s each on 16 vCPUs (AMD EPYC, Intel Xeon)."]}